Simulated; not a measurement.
{"formula": "Pt3Si", "space_group": "C2/m", "property": "Bader charges", "method": {"name": "r²SCAN, with Bader's analysis of the density", "program": "our DFT code", "known_error": "In our tests on over 100 crystals, our DFT code's and VASP's mean charges of an element differed by 0.01 e in the median, and by about 0.3 e at most, in perchlorates, where our DFT code's match a calculation with all the electrons."}, "notes": ["A Bader charge is not an oxidation state: in a salt it's usually smaller, and in an alloy it also counts how the atoms share the space.", "Our own script averages the atoms' charges, and gives any maximum of the density on a bond between two like atoms of a non-metal or metalloid to those atoms.", "Electrons between the atoms, as in an electride, count as an atom's unless the density has a maximum there.", "The values leave out spin–orbit coupling."], "values": {"mean_charges_e": {"Pt": -0.59, "Si": 1.78}, "mean_basin_volumes_Å3": {"Pt": 17.4, "Si": 7.5}}, "structure": {"cell": {"a": 7.685, "b": 7.859, "c": 5.39, "beta": 132.98}, "sites": [["Pt", "4g", 0, 0.1827, 0], ["Pt", "4h", 0, 0.2741, 0.5], ["Pt", "4i", 0.2848, 0, 0.6418], ["Si", "4i", 0.2879, 0, 0.0793]], "relaxed_in": "r²SCAN", "starting_structure": "a calculated one from the Materials Project"}, "ground_state": {"method": "r²SCAN", "program": "our DFT code", "energy_above_hull_meV_per_atom": 72, "magnetic_order": "none"}, "run_times": {"this_property": ["Our DFT code, r²SCAN single point with Bader charges (8 atoms, 9×9×9 k-mesh): 11 s on 16 vCPUs (AMD EPYC)."]}}